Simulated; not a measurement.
{"formula": "AgGaS2", "space_group": "I-42d", "property": "the optical frequencies, with the atoms that move in each", "method": {"name": "lattice dynamics at Γ, starting from the crystal as relaxed in optB86b-vdW", "program": "VASP 6.6.1", "run_in": "optB86b-vdW", "as_run": ["VASP calculated the vibrations at Γ from displacements in optB86b-vdW, for the relaxed crystal."], "in_general": "The harmonic frequencies at the zone centre of the primitive cell are calculated in the ground state's own method and magnetic order, for a metal or an insulator. They leave out the longitudinal shift, anharmonicity and the rest of the zone, so they can't show that a crystal is stable. Against 15 or more crystals' measurements, r²SCAN's and HSE06's highest frequency was typically 2 or 3% off, more if soft. Our DFT code gives the force constants, or VASP the forces on displaced atoms, from which our own scripts take them. The scripts impose the crystal's symmetry and the acoustic sum rule, and find the modes."}, "notes": ["VASP calculated the vibrations at Γ from displacements in optB86b-vdW, for the relaxed crystal."], "structure": {"cell": {"a": 5.75, "c": 10.445}, "sites": [["Ag", "4a", 0, 0, 0], ["Ga", "4b", 0, 0, 0.5], ["S", "8d", 0.2848, 0.25, 0.125]], "relaxed_in": "optB86b-vdW", "starting_structure": "a measured one from the Crystallography Open Database"}, "values": {"lowest_optical_vibration_at_Γ_in_cm⁻¹": 26, "highest_vibration_at_Γ_without_the_longitudinal_shift_in_cm⁻¹": 346}, "notes_on_the_results": {"notes": ["Optical vibrations at Γ in cm⁻¹, each with the element that has the largest share of its kinetic energy: 26 (×2, 80% Ag), 56 (91% Ag), 60 (47% Ag), 93 (×2, 48% Ga), 152 (×2, 59% Ga), 182 (74% Ga), 205 (81% S), 222 (×2, 83% S), 243 (100% S), 282 (100% S), 307 (×2, 61% S), 320 (80% S), 337 (100% S), 344 (81% S), 346 (×2, 82% S). In a polar crystal these are the transverse frequencies.", "Each element's frequency in cm⁻¹, if one of its atoms moved in every primitive cell, all in step, with the other atoms held, as a root mean square over sites and directions: Ag 87, Ga 195 and S 270. The root mean square of all the frequencies at Γ, with the three acoustic ones as zero, is 218 cm⁻¹."]}, "run_times": {"this_calculation": ["VASP, optB86b-vdW forces in one displaced cell for Γ phonons, 14 runs (8 atoms): from 2.8 min (147 k-points) to 10 min (600 k-points) on 16 vCPUs, summing to 79 min."]}}